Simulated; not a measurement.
{"formula": "TlNF", "space_group": "P2_1/c", "property": "relaxed structure and formation energy", "method": {"name": "r²SCAN+rVV10", "program": "our DFT code", "known_error": "On layered crystals in our tests, it missed measured formation enthalpies by 0.08 eV per atom and volumes by 1.9% on average; but in 131 F-rich crystals, r²SCAN+rVV10, mostly without a U, made every volume smaller than the measured one, by 6% on average. Its competing phases and elements may have used any of our builds. Put on one zero, their energies agreed within 0.13 meV per atom in nine of ten, but about one magnetic run in fifty ended in another state."}, "notes": ["The values with spin–orbit coupling rest on a further run, with no atom moved. All the others leave it out. In our tests on six compounds, our DFT code and VASP differed by 0.01 eV per atom on average in the coupling's effect on the formation energy.", "The hull is built from a list of measured and predicted phases of these elements, in the same method. Most of those were relaxed by a learned potential and then loosely by DFT, which in a few left the potential's cell as it was.", "Without spin–orbit coupling, which lowers free atoms of Tl, Pb, Bi and Po, the cohesive energy is too high.", "The formation energy is relative to hcp Tl, N₂ molecules and F₂ molecules.", "Our list of phases has no other structure of this formula, so none was compared.", "Without spin–orbit coupling, the gap in r²SCAN+rVV10 of a halide of Tl or Pb is typically about 10% too narrow."], "values": {"formation_energy_eV_per_atom": -1.25, "energy_above_hull_meV_per_atom": 25, "cohesive_energy_eV_per_atom": 3.93, "band_gap_eV": 3.62, "gap_is_direct": false, "least_direct_gap_eV": 3.65, "density_g_per_cm3": 6.13, "volume_Å3_per_atom": 21.43, "magnetic_order": "none", "formation_energy_with_spin_orbit_eV_per_atom": -1.193, "band_gap_with_spin_orbit_eV": 3.54, "least_direct_gap_with_spin_orbit_eV": 3.58, "dimensions_of_bonding": 2, "is_polar": false, "nearest_neighbours_Å": {"N–N": 1.09, "Tl–F": 2.42}, "neighbours": {"Tl": "5 F (1 at 2.42 and 4 at 2.69 Å)", "N": "1 N at 1.09 Å", "F": "5 Tl (1 at 2.42 and 4 at 2.69 Å)"}, "shortest_distances_of_other_pairs_Å": {"Tl–Tl": 3.64}, "lowest_mixture_of_other_formulas": [{"formula": "TlF", "space_group": "Pbcm", "share_of_atoms": 0.667, "formation_energy_eV_per_atom": -1.889, "structure_is_from": "the Materials Project"}, {"formula": "N2", "space_group": "P4_2/mnm", "share_of_atoms": 0.333, "formation_energy_eV_per_atom": -0.047, "structure_is_from": "the Materials Project"}], "energy_above_that_mixture_meV_per_atom": 25}, "structure": {"cell": {"a": 9.844, "b": 3.642, "c": 7.285, "beta": 100.04}, "sites": [["Tl", "4e", 0.1645, 0.2504, 0.164], ["N", "4e", 0.4791, 0.5878, 0.9408], ["F", "4e", 0.0849, 0.7501, 0.3947]], "relaxed_in": "r²SCAN+rVV10", "before_relaxation": {"source": "a calculated one from the Alexandria database", "space_group": "P2_1/c", "cell": {"a": 10.955, "b": 3.831, "c": 7.614, "beta": 92.56}, "sites": [["Tl", "4e", 0.1426, 0.2462, 0.1346], ["N", "4e", 0.4665, 0.543, 0.9472], ["F", "4e", 0.0841, 0.7495, 0.3805]]}}, "notes_on_the_results": {"notes": ["DFT reaches this structure both by itself and after a learned potential has taken the relaxation's first steps. No distortion of lower symmetry was looked for, except any that an order of spins or orbitals brings, so the crystal may be unstable against one.", "Through its 5 F, Tl shares edges with 8 Tl, and corners with 4 Tl (Tl–F–Tl 147°). That count leaves out N.", "The strongest bonds, judged by their lengths, form layers and separate N₂ groups, and the shortest contact between those is N–N at 3.13 Å. That joins two of one kind of part, and not parts of different kinds.", "No moments survive from a start with parallel spins.", "The band gap is indirect, from a point near k = (0.25, 0.41, −0.48) to Γ. The least direct gap lies at Γ. Here k is in the reciprocal axes of the conventional cell."]}, "run_times": {"relaxation_and_ground_state": ["The learned potential PET-MAD, first guess at the structure, which DFT may not use (12 atoms): 13 s on 4 vCPUs (AMD EPYC).", "Our DFT code, r²SCAN+rVV10 single point, 3 runs (12 atoms): from 10 s (24 k-points) to 20 s (30 k-points, spin-polarised) on 4 vCPUs (Intel Xeon), summing to 48 s.", "Our DFT code, r²SCAN+rVV10 relaxation, 4 runs (12 atoms): from 5 s (40 k-points, 4 steps) to 12 s (24 k-points, 9 steps) on 16 vCPUs, summing to 35 s.", "Our DFT code, r²SCAN+rVV10 relaxation (12 atoms, 24 k-points, 2 steps): 14 s on 4 vCPUs (Intel Xeon).", "Our DFT code, r²SCAN+rVV10 single point with band energies, 2 runs (12 atoms, 40 k-points): 13 s (bands at 55 k-points) and 14 s (bands at 101 k-points) on 16 vCPUs (Intel Xeon).", "Our DFT code, r²SCAN+rVV10 single point with band energies (12 atoms, 40 k-points, bands at 25 k-points): 13 s on 4 vCPUs (Intel Xeon).", "Our DFT code, r²SCAN+rVV10+SOC single point with band energies (12 atoms, 24 k-points, bands at 15 k-points): 12 s on 16 vCPUs (Intel Xeon).", "Together these used 26 vCPU-minutes."]}}